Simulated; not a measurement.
{"formula": "Ag4CuCl7", "space_group": "Cm", "property": "electric field gradients and quadrupole couplings", "method": {"name": "r²SCAN+U+rVV10 (U = 3 eV on Cu)", "program": "dft", "known_error": "In our tests on 74 crystals, none a known magnet or with a U, 83 quadrupole couplings lay typically 10% from the measured ones, but small ones can be far off, and in four salts with nearly degenerate d orbitals Fe's Mössbauer splittings were mostly 1.6 to 3 times too large."}, "notes": ["The gradients are for atoms at rest. Vzz is the tensor's principal value of largest size. A coupling is the size of eQVzz/h, for the isotope's tabulated quadrupole moment Q (Stone, IAEA, INDC(NDS)-0833, 2021). A site's number counts its element's sites in the structure's order.", "The gradients are those of the magnetic state, whose order, uneven filling of the orbitals or slight distortion can give a site a gradient or an asymmetry that the structure's symmetry forbids. Where it makes a site's atoms differ, the largest is given. An NQR line leaves out the hyperfine field of that order, which would split it.", "The remaining notes are on the crystal's structure and ground state.", "r²SCAN+U+rVV10 can choose the wrong magnetic order, or give one to a crystal that really has none."], "caution": "The crystal's structure or ground state is in some doubt; see the notes after the results.", "structure": {"cell": {"a": 12.349, "b": 3.663, "c": 13.715, "beta": 126.91}, "sites": [["Ag", "2a", 0, 0, 0], ["Ag", "2a", 0.0789, 0, 0.7808], ["Ag", "2a", 0.2091, 0, 0.5961], ["Ag", "2a", 0.7763, 0, 0.347], ["Cu", "2a", 0.4034, 0, 0.196], ["Cl", "2a", 0.0691, 0, 0.2513], ["Cl", "2a", 0.3372, 0, 0.0018], ["Cl", "2a", 0.464, 0, 0.3887], ["Cl", "2a", 0.4782, 0, 0.838], ["Cl", "2a", 0.6566, 0, 0.6997], ["Cl", "2a", 0.7254, 0, 0.1374], ["Cl", "2a", 0.8195, 0, 0.5488]], "relaxed_in": "r²SCAN+U+rVV10 (U = 3 eV on Cu)", "starting_structure": "a calculated one from the Alexandria database"}, "values": {"sites": {"Ag1": {"Vzz_1e21_V_per_m2": 2.91, "asymmetry": 0.17}, "Ag2": {"Vzz_1e21_V_per_m2": -2.49, "asymmetry": 0.15}, "Ag3": {"Vzz_1e21_V_per_m2": 1.18, "asymmetry": 0.15}, "Ag4": {"Vzz_1e21_V_per_m2": -1.88, "asymmetry": 0.09}, "Cu": {"Vzz_1e21_V_per_m2": 14.8, "asymmetry": 0.05, "Vzz_axis": "towards a neighbouring Cl", "isotope": "63Cu", "quadrupole_coupling_size_MHz": 78.8, "highest_NQR_line_MHz": 39.4}, "Cl1": {"Vzz_1e21_V_per_m2": -10.5, "asymmetry": 0.03, "isotope": "35Cl", "quadrupole_coupling_size_MHz": 20.7, "highest_NQR_line_MHz": 10.3}, "Cl2": {"Vzz_1e21_V_per_m2": 10.9, "asymmetry": 0.47, "isotope": "35Cl", "quadrupole_coupling_size_MHz": 21.5, "highest_NQR_line_MHz": 11.2}, "Cl3": {"Vzz_1e21_V_per_m2": 9.4, "asymmetry": 0.14, "isotope": "35Cl", "quadrupole_coupling_size_MHz": 18.6, "highest_NQR_line_MHz": 9.31}, "Cl4": {"Vzz_1e21_V_per_m2": -9.55, "asymmetry": 0.11, "isotope": "35Cl", "quadrupole_coupling_size_MHz": 18.9, "highest_NQR_line_MHz": 9.45}, "Cl5": {"Vzz_1e21_V_per_m2": -15.5, "asymmetry": 0.04, "isotope": "35Cl", "quadrupole_coupling_size_MHz": 30.6, "highest_NQR_line_MHz": 15.3}, "Cl6": {"Vzz_1e21_V_per_m2": -0.64, "asymmetry": 0.36, "isotope": "35Cl", "quadrupole_coupling_size_MHz": 1.26, "highest_NQR_line_MHz": 0.644}, "Cl7": {"Vzz_1e21_V_per_m2": 8.3, "asymmetry": 0.42, "isotope": "35Cl", "quadrupole_coupling_size_MHz": 16.4, "highest_NQR_line_MHz": 8.44}}}, "ground_state": {"method": "r²SCAN+U+rVV10", "program": "dft", "energy_above_hull_meV_per_atom": 31, "magnetic_order": "ferromagnetic", "kind_of_order_is_decided_in_this_method": false}, "notes_on_the_results": {"notes": ["By Löwdin's projections, Cu's d orbitals hold 9.46 electrons, and dxy + dx²−y² − (dxz + dyz)/2 − dz² is +0.50, with z along the axis of Vzz. These counts move charge from anions to cations, so they compare only between sites with like neighbours, and to about 0.03 electron. A positive imbalance makes Vzz more positive, but uneven p orbitals, which aren't counted, often outweigh it.", "At Ag1, Ag2, Ag3, Ag4, Cl1, Cl2, Cl3, Cl4, Cl5, Cl6 and Cl7, a coarser mesh of k-points may change the gradient by up to a quarter, or by 0.04 × 10²¹ V/m² where it is small.", "The remaining notes are on the crystal's structure and ground state.", "The crystal's relaxation moved far from the starting structure.", "The crystal's strongest bonds, judged by their lengths, formed layers before its relaxation, and now form a three-dimensional network.", "The magnetic order is undecided, since the lowest states are too close to rank with confidence.", "The electrons with a U may settle in several states, and this is the lowest that a search found in this cell.", "The crystal comes out as a metal with its U, which suits insulators: a U favours moments, and an order of charges or orbitals that would open a gap can be missed."]}, "run_times": {"this_property": ["r²SCAN+U+rVV10 single point with electric field gradients, 2 runs (12 atoms, spin-polarised): 1.9 min (432 k-points) and 3.8 min (864 k-points) on 16 vCPUs (Intel Xeon).", "r²SCAN+U+rVV10 single point (12 atoms, 432 k-points, spin-polarised): 2.7 min on 16 vCPUs (Intel Xeon).", "Together these used 2.2 vCPU-hours."]}}